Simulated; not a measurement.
{"formula": "Zn3InAlO6", "space_group": "R3m", "property": "phonon spectrum", "method": {"name": "harmonic phonons by finite displacements in r²SCAN", "program": "The DFT code for the forces and phonopy 4.13 for the interpolation, with our own scripts for the force constants and sums", "known_error": "In our tests of r²SCAN on insulators without moments, the highest optical frequency at Γ, without any longitudinal shift, was typically 1.3% from the measured one (91 crystals) and the entropy at 298 K 1.2% (62), with nine in ten within about 6 and 4%, but one soft polar mode was 30% too low."}, "notes": ["The force constants are from frozen waves at 8 distinct wavevectors, on a superlattice that is at least 12 Å across.", "The LO–TO splitting is from Born charges and ε∞ found by perturbation theory with r²SCAN.", "The optical frequencies at Γ are without the shift of the longitudinal modes.", "The sums over the modes are given whether or not the crystal survives to each temperature, and leave out anharmonicity and thermal expansion.", "An instability between the calculated wavevectors could be missed, as could a weak one to a uniform strain.", "The Debye temperature is that of a Debye spectrum with the same mean frequency, and can lie far from the usual one, which rests on the sound waves.", "The dispersion's lines are in the reciprocal axes of the conventional cell, and run from Γ up to the wave that doubles the primitive cell. A point with * is interpolated, which is least sure for the lowest branches, and can make a real mode imaginary. At ζ = 0 the longitudinal modes have their shift for that direction.", "Wavevectors q are in the reciprocal axes of the conventional cell.", "The remaining notes are on the crystal's structure and ground state.", "The gap of an oxide of Zn, Cd, In or tetravalent Sn in r²SCAN is often half the real one."], "values": {"has_imaginary_modes": false, "highest_frequency_cm-1": 743, "optical_frequencies_at_gamma_cm-1": [55, 55, 69, 69, 106, 106, 149, 173, 206, 206, 255, 271, 346, 346, 359, 359, 403, 403, 441, 441, 450, 450, 452, 561, 575, 575, 590, 603, 643, 697], "highest_longitudinal_frequency_at_gamma_cm-1": 743, "frequencies_at_zone_boundary_cm-1": {"q = (0, 0, 3/2)": [32, 32, 36, 36, 74, 74, 77, 94, 106, 106, 206, 206, 220, 234, 297, 346, 346, 359, 359, 403, 403, 441, 441, 450, 450, 558, 564, 575, 575, 600, 640, 645, 743], "q = (1/2, 0, 1/2)": [100, 101, 115, 128, 131, 137, 160, 166, 194, 240, 254, 277, 291, 321, 334, 405, 406, 415, 438, 443, 456, 462, 478, 484, 489, 522, 554, 561, 572, 580, 589, 608, 652], "q = (0, 1/2, 1)": [100, 102, 114, 129, 133, 136, 157, 167, 194, 240, 253, 277, 291, 321, 334, 405, 408, 415, 441, 443, 448, 463, 477, 478, 502, 517, 550, 570, 572, 576, 589, 608, 652]}, "dispersion_cm-1": {"(ζ, 0, 0)": {"ζ = 0": [0, 0, 0, 55, 56, 69, 69, 106, 106, 149, 173, 206, 207, 255, 271, 346, 346, 359, 384, 403, 420, 441, 442, 450, 452, 527, 561, 575, 590, 603, 643, 660, 697], "ζ = 3/4": [78, 79, 92, 108, 113, 122, 132, 152, 173, 194, 212, 230, 248, 276, 334, 342, 394, 400, 423, 425, 433, 458, 459, 462, 480, 505, 556, 572, 573, 582, 604, 631, 713], "ζ = 3/2": [100, 102, 114, 129, 133, 136, 157, 167, 194, 240, 253, 277, 291, 321, 334, 405, 408, 415, 441, 443, 448, 463, 477, 478, 502, 517, 550, 570, 572, 576, 589, 608, 652]}, "(ζ, ζ, 0)": {"ζ = 0": [0, 0, 0, 55, 56, 69, 69, 106, 106, 149, 173, 206, 207, 255, 271, 346, 346, 359, 384, 403, 420, 441, 442, 450, 452, 527, 561, 575, 590, 603, 643, 660, 697], "ζ = 1/3*": [100, 126, 144, 147, 150, 162, 173, 187, 227, 231, 236, 241, 341, 368, 383, 386, 406, 408, 415, 453, 472, 475, 493, 495, 500, 517, 547, 557, 565, 578, 588, 611, 629], "ζ = 1/2": [100, 102, 114, 129, 133, 136, 157, 167, 194, 240, 253, 277, 291, 321, 334, 405, 408, 415, 441, 443, 448, 463, 477, 478, 502, 517, 550, 570, 572, 576, 589, 608, 652]}, "(0, 0, ζ)": {"ζ = 0": [0, 0, 0, 55, 55, 69, 69, 106, 106, 153, 176, 206, 206, 256, 293, 346, 346, 359, 359, 403, 403, 441, 441, 450, 450, 558, 564, 575, 575, 600, 640, 645, 743], "ζ = 3/4*": [18, 18, 43, 48, 48, 72, 72, 106, 106, 126, 199, 206, 206, 248, 295, 346, 346, 359, 359, 403, 403, 441, 441, 450, 450, 558, 564, 575, 575, 600, 640, 645, 743], "ζ = 3/2": [32, 32, 36, 36, 74, 74, 77, 94, 106, 106, 206, 206, 220, 234, 297, 346, 346, 359, 359, 403, 403, 441, 441, 450, 450, 558, 564, 575, 575, 600, 640, 645, 743]}}, "density_of_states": {"bin_width_cm-1": 40, "percent_of_modes": [0, 2, 8, 12, 5, 6, 5, 3, 4, 5, 9, 12, 7, 3, 12, 3, 2, 2, 0]}, "mean_frequency_cm-1": 358, "mean_frequency_by_element_cm-1": {"Zn": 189, "In": 179, "Al": 422, "O": 463}, "debye_temperature_of_the_mean_frequency_K": 688, "widest_gap_cm-1": 0, "zero_point_energy_meV_per_atom": 66.7, "vibrational_free_energy_meV_per_atom": {"50 K": 67, "100 K": 65, "200 K": 56, "298 K": 41, "600 K": -44, "1000 K": -211}, "vibrational_entropy_J_per_K_mol_atoms": {"50 K": 1.2, "100 K": 4.5, "200 K": 12.1, "298 K": 18.9, "600 K": 33.9, "1000 K": 46.0}, "isochoric_heat_capacity_J_per_K_mol_atoms": {"50 K": 2.8, "100 K": 7.4, "200 K": 14.8, "298 K": 19.0, "600 K": 23.2, "1000 K": 24.3}, "isochoric_specific_heat_at_298_K_J_per_g_K": 0.482, "mean_on_site_force_constant_N_per_m": {"Zn": 178, "In": 284, "Al": 319, "O": 218}, "rms_displacement_along_one_axis_at_298_K_Å": {"Zn": 0.08, "In": 0.068, "Al": 0.065, "O": 0.075}, "rms_displacement_along_one_axis_at_0_K_Å": {"Zn": 0.041, "In": 0.033, "Al": 0.043, "O": 0.052}, "rms_displacement_by_axis_at_298_K_Å": {"Zn": {"c": 0.077, "perpendicular to c": 0.081}, "In": {"c": 0.08, "perpendicular to c": 0.061}, "Al": {"c": 0.067, "perpendicular to c": 0.064}, "O": {"c": 0.073, "perpendicular to c": 0.076}}}, "structure": {"cell": {"a": 3.249, "c": 41.285}, "sites": [["Zn", "3a", 0, 0, 0], ["Zn", "3a", 0, 0, 0.1222], ["Zn", "3a", 0, 0, 0.5184], ["In", "3a", 0, 0, 0.2592], ["Al", "3a", 0, 0, 0.3944], ["O", "3a", 0, 0, 0.0612], ["O", "3a", 0, 0, 0.1699], ["O", "3a", 0, 0, 0.349], ["O", "3a", 0, 0, 0.44], ["O", "3a", 0, 0, 0.5659], ["O", "3a", 0, 0, 0.9527]], "relaxed_in": "r²SCAN", "starting_structure": "a calculated one, made by putting other elements into a structure from the Materials Project or the Crystallography Open Database and relaxing it with the learned potential PET-OMat"}, "ground_state": {"method": "r²SCAN", "program": "dft", "energy_above_hull_meV_per_atom": 33, "magnetic_order": "none"}, "notes_on_the_results": {"notes": ["The zone's boundary is listed only where a wave doubles the cell. The softest mode there has 55% of its kinetic energy on Zn, 22% on O, 12% on In and 10% on Al, and moves the atoms mostly perpendicular to c.", "The spectrum has no gap wider than 6 cm⁻¹."]}, "run_times": {"this_property": ["r²SCAN single point (11 atoms, 512 k-points): 30 s on 4 vCPUs (AMD EPYC).", "r²SCAN single point, 155 runs: from 16 s (11 atoms, 512 k-points) to 2.0 min (44 atoms, 128 k-points) on 16 vCPUs, summing to 2.2 h.", "r²SCAN DFPT permittivity and Born charges with their ground state (11 atoms, 169 k-points, further k-points of its own for the field's response): 70 s on 4 vCPUs (Intel Xeon 6975P-C).", "phonopy, phonon spectrum and thermal properties from given force constants (11 atoms): 5 s on 4 vCPUs (AMD EPYC).", "phonopy, phonon density of states from given force constants (11 atoms): 4 s on 4 vCPUs (AMD EPYC).", "phonopy, phonon dispersion from given force constants (11 atoms): 2 s on 4 vCPUs (AMD EPYC).", "Together these used 36 vCPU-hours."]}}